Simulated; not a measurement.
{"formula": "Ba2CeFe2O6", "space_group": "R-3m", "property": "band gap", "method": {"name": "HSE06, without phonons or spin–orbit coupling", "program": "dft", "known_error": "In our tests on 44 magnetic insulators of 3d metals, HSE06 missed the measured gap, mostly an edge of absorption, by 0.7 eV on average, and was usually too wide."}, "notes": ["Whether the gap is direct is judged in the zone of the magnetic cell, which is twice as large as the crystal's primitive cell and folds its bands.", "The remaining notes are on the crystal's structure and ground state.", "r²SCAN+U can choose the wrong magnetic order, or give one to a crystal that really has none."], "caution": "The crystal's structure or ground state is in some doubt; see the notes after the results.", "values": {"band_gap_eV": 2.48, "gap_type": "direct", "least_direct_gap_eV": 2.48, "sizes_of_the_largest_moments_within_atomic_spheres_μB": {"Fe": 3.25}}, "structure": {"cell": {"a": 6.123, "c": 17.393}, "sites": [["Ba", "6c", 0, 0, 0.211], ["Ce", "3a", 0, 0, 0], ["Fe", "6c", 0, 0, 0.4182], ["O", "18h", 0.1575, 0.8425, 0.0868]], "relaxed_in": "r²SCAN+U (U = 1 eV on Ce and 2.5 eV on Fe)", "starting_structure": "a calculated one from the Alexandria database"}, "ground_state": {"method": "r²SCAN+U", "program": "dft", "energy_above_hull_meV_per_atom": 80, "band_gap_eV": 1.56, "magnetic_order": "antiferromagnetic"}, "notes_on_the_results": {"notes": ["The remaining notes are on the crystal's structure and ground state.", "The lowest calculated mixture of competing phases rests on the fitted energy of Fe, with which that metal's compounds are usually off by 0.1 eV for each of its atoms, and seldom by over 0.3. Alloys and other metal-rich compounds of Fe are left out in r²SCAN+U, and one of them might lower the mixture."]}, "run_times": {"this_property": ["HSE06 single point with band energies (22 atoms, 24 k-points, bands at 3 k-points, spin-polarised): 4.1 min on 16 vCPUs (AMD EPYC)."]}}